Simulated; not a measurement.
{"formula": "ScPuS3", "space_group": "Pnma", "property": "band gap", "method": {"name": "HSE06, without phonons or spin–orbit coupling", "program": "dft", "known_error": "We have no test on such magnets, and in our tests on four magnetic dioxides of actinides HSE06 missed the measured gap by 0.3 eV on average."}, "notes": ["The least direct gap is taken within one spin.", "HSE06's band edges were sought on its k-mesh, at points where the ground state's bands lie at or near their edges, and where its own levels pointed to a narrower gap. So a place that symmetry doesn't fix is usually taken from those bands, and is only rough.", "Spin–orbit coupling, which is left out, splits a partly filled f shell, and may change this gap markedly.", "Coordinates of k are in the reciprocal axes of the conventional cell.", "The remaining notes are on the crystal's structure and ground state.", "A partly filled 5f shell has several states in r²SCAN, and a calculation can end in one that is up to 0.1 eV per atom above the lowest, with another gap and another ranking of the magnetic orders.", "r²SCAN puts the filled 5f levels of plutonium too high and the empty ones too low, so the real gap may be much wider than r²SCAN's.", "r²SCAN can choose the wrong magnetic order, or give one to a crystal that really has none."], "caution": "Some of these results are doubtful; see the notes after them.", "values": {"band_gap_eV": 2.3, "gap_type": "indirect", "valence_top_at": "Γ", "conduction_bottom_at": "near k = (0.17, 0, 0.33)", "least_direct_gap_eV": 2.36, "least_direct_gap_at": "Γ", "band_gap_with_spin_orbit_eV": null}, "structure": {"cell": {"a": 7.137, "b": 9.53, "c": 6.456}, "sites": [["Sc", "4a", 0, 0, 0], ["Pu", "4c", 0.099, 0.25, 0.4618], ["S", "4c", 0.4577, 0.25, 0.6337], ["S", "8d", 0.1875, 0.5656, 0.6784]], "relaxed_in": "r²SCAN", "starting_structure": "a guess, made by putting other elements into another crystal's structure, and relaxing or resizing it with learned potentials"}, "ground_state": {"method": "r²SCAN", "program": "dft", "energy_above_hull_meV_per_atom": 11, "band_gap_eV": 0.46, "band_gap_with_spin_orbit_eV": 0.36, "magnetic_order": "ferromagnetic", "kind_of_order_is_decided_in_this_method": false}, "notes_on_the_results": {"notes": ["Both edges belong to the majority spin.", "HSE06's state is the lower of two that were found with the d or f orbitals filled differently, by 1 meV per atom.", "HSE06 with spin–orbit coupling isn't set up here for magnets. The change that the coupling makes in r²SCAN would leave a gap of 2.20 eV, but what it does to this partly filled shell there needn't hold in HSE06.", "The remaining notes are on the crystal's structure and ground state.", "The ground state's moments on plutonium are the spins alone, without the orbital moments that spin–orbit coupling brings. The real moments on plutonium, and their order, may be quite different, or they may vanish.", "The magnetic order is undecided, since the lowest states are too close to rank with confidence.", "The gap depends on the order: in r²SCAN and on the same k-points, another state, with opposed spins and no net moment, has a gap that is 0.15 eV wider."]}, "run_times": {"this_property": ["HSE06 single point with band energies (20 atoms, 24 k-points, bands at 5 k-points, spin-polarised): 25 min on 16 vCPUs (Intel Xeon).", "HSE06 single point with band energies (20 atoms, 24 k-points, bands at 5 k-points, spin-polarised): 20 min on 32 vCPUs (Intel Xeon).", "PBEsol+U single point, 2 runs (20 atoms, 8 k-points, spin-polarised): 34 to 87 s each on 4 vCPUs (Intel Xeon).", "PBEsol+U search for the lowest filling of the orbitals (20 atoms, 8 k-points, spin-polarised, light settings): 13 min on 4 vCPUs (Intel Xeon).", "Together these used 18 vCPU-hours."]}}